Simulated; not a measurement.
{"property": "adsorption energy", "adsorbate": "SiCl2", "adsorbate_name": "silicon dichloride", "adsorbate_formula": "Cl2Si", "surface": "bare TiN(100)", "series": ["Adsorption of SiCl2 on the metals, nitrides and oxides that meet in selective deposition, changing the surface"], "definition": "The energy of the slab with one adsorbate, less those of the relaxed clean slab and the free adsorbate, so that a negative one means binding. It has no zero-point, thermal or spin–orbit term.", "method": "Plane-wave PAW DFT in our DFT code, with a dipole correction and Gaussian smearing of 0.2 eV, extrapolated to none. r²SCAN+rVV10 relaxed the slabs at a cutoff of 570 eV with a shifted 2×2 mesh, and their energies are single points with a Γ-centred 3×3 mesh. rev-vdW-DF2 and vdW-DF2 each relaxed the lowest structure and its references again, with no search of its own (so a looser form may be lower in it) and with the slab scaled to its own lattice, at 510 eV (570 for vdW-DF2). VASP 6.6.1 repeated the main single points at 600 eV, from two starts of the spins and with a free moment. Its slabs had real-space projectors, and each of their starts began with a rough run in RPBE. In at least one of VASP's single points the second start didn't finish, so the first was taken. The free adsorbate is in a box, at Γ with 0.01 eV of smearing. Our DFT code's cutoffs are the middle of a smooth edge, and its single points have its search for lower electronic states. The slab's runs have no spin.", "slab": "The slab was cut from the bulk crystal, with 4 atomic layers. The lowest 2 are held at the bulk's places. Its cell has 52 Ti and 52 N, and one adsorbate on one side, which is 0.86 per nm².", "search": "The learned potential PET-MAD with D3 and another learned potential proposed poses from 208 starts and 24 further moves. DFT took a few steps in 5 trials, and went on to relax 2. The search was for the whole molecule, and didn't look for its reactions, whose products may lie much lower. Starts were put in contact, so a barrier may lie between the gas and a structure here.", "known_errors": "Against 5 measured energies of small molecules on RuO₂, IrO₂ and TiN, r²SCAN+rVV10 failed our check. It missed them by 0.47 eV on average (41% of their mean), mostly binding too strongly. The other methods' errors in the energies were 31% in rev-vdW-DF2, 17% in vdW-DF2 and 36% in RPBE. None of those adsorbates had Cl or Si. Against the RPA on its own structures, on Cu, Ru, Mo and TiN, r²SCAN+rVV10 bound molecules more strongly by 0.42 eV on average (44%, in 38 cases), and atoms and radicals by 0.45 eV (12%, in 17). rev-vdW-DF2 did so by 21% and 13%. In 70 random cases, two searches that were at least as thorough as this one differed by over 0.05 eV in five (by up to 1.2 eV, or about 50%), and in a sixth only one of them found a minimum with the molecule whole. So a lower structure is missed in a few per cent or more. In 25 cases, 1.3 to 2 times the area moved the energy by 0.02 eV on average (1%), and 0.19 at most. On ten metallic faces two more held layers moved CO's and O's energies by 0.06 eV on average (2%), and by 0.13 at most. ", "adsorption_energy_eV": {"r²SCAN+rVV10": -2.63, "rev-vdW-DF2": -2.24, "vdW-DF2": -1.72, "r²SCAN+rVV10 in VASP": -2.62}, "agreement": "The 3 functionals agree on the sign. They span 0.91 eV, or 35% of r²SCAN+rVV10's value.", "in_r²SCAN+rVV10": {"geometry": {"about": "A bond here is a distance within 0.4 Å of the sum of two covalent radii, or 0.3 Å with H.", "binding": "Its Si is bonded to 1 N and 1 Ti of the surface; 2 of its Cl are each bonded to 1 Ti of the surface.", "bonds_to_the_surface": {"adsorbate Si (which had bonds to 2 Cl) to surface Ti (which had 5 N among its neighbours)": {"ang": [2.48], "bond_index_ICOBI": [0.47]}, "adsorbate Si (which had bonds to 2 Cl) to surface N (which had bonds to 5 Ti)": {"ang": [1.8], "bond_index_ICOBI": [0.81]}, "adsorbate Cl (which had bonds to 1 Si) to surface Ti (which had 5 N among its neighbours)": {"ang": [2.78, 2.78], "bond_index_ICOBI": [0.19, 0.19]}}, "height_of_its_lowest_Si_over_the_outermost_N_and_Ti_ang": 1.86, "its_most_changed_bonds_free_and_adsorbed_ang": {"Si–Cl": [[2.079, 2.171], [2.08, 2.171]]}, "angles_free_and_adsorbed_deg": {"at its bonded Si": [[101.5], [107.0]]}, "largest_move_in_the_slab_but_for_H_ang": {"Ti": 0.16}, "shortest_distance_to_its_periodic_images_ang": 7.38}, "parts_of_the_energy_eV": {"straining_the_slab": 0.49, "straining_the_adsorbate": 0.15, "joining_the_two_in_those_shapes": -3.27}, "rVV10's_term_within_the_whole_eV": -0.39, "bader_charges_e": {"net_on_the_adsorbate's_atoms": 0.07, "at_its_closest_bonds_before_and_after": {"adsorbate Si (which had bonds to 2 Cl)": [1.51, 1.64], "surface N (which had bonds to 5 Ti)": [-1.78, -2.07], "adsorbate Cl (which had bonds to 1 Si)": [-0.76, -0.79], "surface Ti (which had 5 N among its neighbours)": [1.84, 1.77]}}, "dipole_of_the_free_adsorbate_debye": 0.78, "work_function_clean_and_covered_eV": [2.78, 3.47], "d_band_centre_of_the_clean_site_from_the_fermi_level_eV": {"Ti": 0.83}, "vibrations": {"about": "Harmonic and unscaled. The slab is fixed but for atoms bonded to the adsorbate (unless 6.5 or more times as heavy as their partner), so some modes are partly the slab's. The zero-point change is with all of it fixed. The adsorbed list has only modes with over 12% of their kinetic energy on the adsorbate, so it may lack the Si–N stretching against the surface, in which mostly the slab's lighter atom moves. Modes against the surface are rough, and those under 100 cm⁻¹ aren't listed.", "free_per_cm": [509, 504, 197], "adsorbed_per_cm": [663, 488, 432, 426, 320, 318, 235, 175, 155, 121, 111], "change_of_zero_point_energy_on_adsorption_eV": 0.05}, "other_relaxed_structures": [{"binding": "2 of its Cl are each bonded to 1 Ti of the surface; its Si is bonded to 1 N of the surface.", "closest_bonds": ["adsorbate Cl (which had bonds to 1 Si) to surface Ti (which had 5 N among its neighbours), 2.57 Å", "adsorbate Cl (which had bonds to 1 Si) to surface Ti (which had 5 N among its neighbours), 2.57 Å"], "energy_from_the_same_zero_eV": -2.57}], "structure": {"about": "In Å, from the slab's nearest atom, with z along the outward normal.", "cell_ang": [[10.77, 0.0, 0.0], [0.0, 10.77, 0.0], [0.0, 0.0, 27.0]], "adsorbate": ["Si 0.14 -0.69 1.65", "Cl 1.66 0.61 2.49", "Cl -1.76 -0.06 2.50"], "nearest_atoms_of_the_slab": ["N 0.00 0.00 0.00", "Ti 0.44 -2.25 -0.24", "Ti 2.18 0.42 -0.23", "Ti -2.17 -0.43 -0.23", "N -1.66 -2.53 -0.16", "N 2.51 -1.70 -0.16", "N -2.49 1.65 -0.17", "N 1.67 2.47 -0.17", "Ti -0.41 2.13 -0.28", "N 4.16 0.81 -0.13", "N -4.15 -0.86 -0.13"]}}, "as_the_other_functionals_relaxed_it": {"rev-vdW-DF2": {"lattice_longer_by_percent": 0.1, "bond_from_its_Si_to_Ti_ang": 2.49}, "vdW-DF2": {"lattice_longer_by_percent": 2.5, "bond_from_its_Si_to_Ti_ang": 2.56}}, "orbital_levels_from_the_vacuum_eV": {"about": "An empty level within 1.2 eV of the vacuum is left out.", "r²SCAN+rVV10": {"free_adsorbate": {"highest_filled": -6.88, "lowest_empty": -3.58}}}, "runs_below": "They are those on the slab with its adsorbate, and any that ran out of memory. The references' had like inputs, and are left out with their warnings. The first steps were stopped after six on purpose, which our DFT code can call a failure.", "run_times": ["relaxations with a learned potential, and not DFT (107 atoms): 20 s on one shared H100.", "search for poses with the learned potential PET-MAD-S 1.6.0 and D3 (107 atoms): 380 s on 16 vCPUs (Intel Xeon).", "r²SCAN+rVV10 first steps from several poses in our DFT code, 2 runs (107 atoms): 261 to 705 s each on 8 vCPUs (AMD EPYC).", "r²SCAN+rVV10 relaxation in our DFT code (107 atoms): 268 s on 8 vCPUs (Intel Xeon).", "r²SCAN+rVV10 forces at displaced structures, for vibrations, in our DFT code (107 atoms): 2,356 s on 8 vCPUs (AMD EPYC).", "r²SCAN+rVV10 single point in our DFT code, 2 runs (107 atoms): 206 to 420 s each on 16 vCPUs (AMD EPYC).", "run in our DFT code that needed more memory: 362 s on 8 vCPUs (AMD EPYC).", "rev-vdW-DF2 relaxation in our DFT code (107 atoms): 108 s on 8 vCPUs (AMD EPYC).", "rev-vdW-DF2 single point in our DFT code (107 atoms): 84 s on 16 vCPUs (AMD EPYC).", "vdW-DF2 relaxation in our DFT code (107 atoms): 188 s on 8 vCPUs (AMD EPYC).", "vdW-DF2 single point in our DFT code (107 atoms): 109 s on 16 vCPUs (AMD EPYC)."]}